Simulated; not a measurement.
{"formula": "Y3Co2Ge4", "space_group": "C2/m", "property": "electron–phonon coupling and superconductivity", "method": {"name": "An attempt at harmonic phonons and their coupling to the electrons by linear response in r²SCAN, without spin–orbit coupling, and then at the isotropic Eliashberg equations, with an assumed μ* of 0.13, the conventional value (arXiv:cond-mat/9604124), which we take at the phonons' root mean square energy", "program": "dft", "known_error": "In our tests on 39 superconductors it gave 0.3 to 5.5 times the measured transition temperature, and typically 1.3 times, on 20 its λ was typically 1.5 times the value inferred from experiment, and a few metals that hardly superconduct, or don't, got transitions of up to 12 K."}, "notes": ["The remaining notes are on the crystal's structure and ground state.", "r²SCAN puts the magnetic metals Cr, Fe and Co too low in energy beside many of their compounds, so one that has been made can seem unstable, most of all where that element is among its competing phases.", "r²SCAN can give a metal moments that are too large, or that the real one lacks, and can choose the wrong order."], "caution": "Some of these results are doubtful; see the notes after them.", "values": {"electron_phonon_coupling_lambda": null, "superconducting_temperature_K": null}, "structure": {"cell": {"a": 10.63, "b": 4.159, "c": 8.05, "beta": 107.89}, "sites": [["Y", "2a", 0, 0, 0], ["Y", "4i", 0.3753, 0, 0.3081], ["Co", "4i", 0.3111, 0, 0.6339], ["Ge", "4i", 0.098, 0, 0.4007], ["Ge", "4i", 0.29, 0, 0.9206]], "relaxed_in": "r²SCAN", "starting_structure": "a calculated one from the Materials Project"}, "ground_state": {"method": "r²SCAN", "program": "dft", "energy_above_hull_meV_per_atom": 19, "magnetic_order": "antiferromagnetic"}, "notes_on_the_results": {"notes": ["No value is given. The ground state has moments, which a run in PBEsol didn't keep, and this calculation is of the crystal without them.", "The run's numbers follow all the same. They may be far off.", "The DFT code relaxed the crystal again in r²SCAN, where its volume is 1.1% smaller. Linear response gave its harmonic phonons and their coupling to the electrons, on a mesh that stands for a supercell 11 Å wide. The electrons' smearing of 0.4 eV, with which the phonons were calculated, can hide a weak charge-density wave. For the sums over the Fermi surface, the phonons and their coupling were interpolated onto a much denser mesh.", "Coupling: λ = 0.37, with 0.55 states per eV per atom at r²SCAN's Fermi level. The phonons that couple have a logarithmic mean of 16.9 meV and a root mean square of 19.2 meV, so λ⟨ω²⟩ = 138 meV². That product goes inversely as the mass of the atoms that move, so it weighs light atoms most, and compares the strength of scattering only between crystals of like masses. The highest phonon is 35.6 meV.", "Phonons under 17.0 meV give half of λ. By wavevector, the 42% of the zone that couples most strongly gives half. The three lowest of the 27 branches give 16%. By the atoms that move, Y gives 0.13, Co gives 0.07 and Ge gives 0.17.", "Transition: the isotropic Eliashberg equations give 0.18 K with an assumed repulsion of μ* = 0.13 at the phonons' root mean square energy, 0.49 K with 0.10 and none down to 0.1 K with 0.16. McMillan's formula gives 0.20 K, and Allen and Dynes's 0.20 K.", "The anisotropic equations, which let the gap vary over the Fermi surface as it can in a clean crystal, and follow the density of states away from the Fermi level, give 0.25 K. At a quarter of that temperature, the middle 90% of the states at the Fermi level have gaps of 0.018 to 0.047 meV, a spread of 83% of their mean. With a transition under 1 K, that spread is unsure, and isn't among the values.", "The coupling makes the electrons 1 + λ = 1.37 times as heavy, and with that their heat capacity over the temperature is γ = 16.12 mJ/(mol K²) per formula unit. The bands alone give a plasma energy of E = 2.8 eV and a Fermi speed of v = 0.31 × 10⁶ m/s, in the mean over directions. Without defects, the London penetration depth is then ħc√(1 + λ)/E = 84 nm. Mitrović's fit gives a superconducting gap of Δ = 0.0267 meV for the isotropic transition, and so a coherence length of ħv/(πΔ(1 + λ)) = 1790 nm.", "With an eighth of the points on the mesh for the Fermi surface, λ comes out within 1%, and the transition within 0.1 K. The density of states on the mesh for the Fermi surface is 4% above the converged one, so λ is probably about as much too high. The figure that is given for the states at the Fermi level is the converged one, and not the mesh's. The phonons' own mesh wasn't refined. The phonons were calculated directly at none of the wavevectors that would double the primitive cell, so an instability there could be missed."]}, "run_times": {"this_property": ["r²SCAN single point (9 atoms, 60 k-points): 13 s on 4 vCPUs (Intel Xeon).", "r²SCAN single point (9 atoms, 576 k-points): 13 s on 16 vCPUs (AMD EPYC).", "r²SCAN relaxation (9 atoms, 240 k-points, 6 steps): 17 s on 16 vCPUs (Intel Xeon).", "r²SCAN DFPT electron–phonon coupling with its ground state, Boltzmann resistivity and Eliashberg equations (9 atoms, 243 k-points, 9-point q-mesh, 4,608-point fine k- and q-mesh): 88 min on 60 vCPUs (Intel Xeon).", "Together these used 88 vCPU-hours."]}}